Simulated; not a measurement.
{"film": "amorphous In–Ga–Zn oxide (In:Ga:Zn = 2:3:1)", "defect": "one added H", "method": "Plane-wave PAW DFT in VASP 6.6.1, with the potentials In_d, Ga_d_GW, Zn, O and H, at 450 eV, in a periodic amorphous cell of about 72 metal atoms, made self-consistent at the one k-point (¼, ¼, ¼). Each run begins with a rough one in PBEsol, which in a charged cell gives a BRMIX warning, as it starts from neutral atoms. Every run is a single point at a structure that r²SCAN relaxed in our DFT code, in a cell that a learned potential had quenched. A defect's structure is a minimum from a search about one site. It needn't be the lowest there, nor its charge the stable one. The cell has one defect for about 100 O, and a uniform background cancels any charge. Its O are matched to the perfect film's by the least movement, which also names any vacant site, and a distance from the defect is from the nearest of that site and its H. r²SCAN and LAK are meta-GGAs, and HSE06 is a screened hybrid. A shift is a core electron's binding energy, as XPS sees it, less its element's mean in the perfect cell. An initial-state shift has no hole, and is that of the depth of r²SCAN's 1s level, for the metals too. A shift with the hole comes from the cost in total energy of taking an electron from one atom's O 1s, In 3d, Ga 2p or Zn 2p shell and out of the cell, while the valence electrons relax, without spin, and the atoms and the other core electrons are held. That cost less the 1s level's depth is set against its mean over eight O, or two atoms of that metal, drawn at random from the perfect cell, and the difference is added to the initial-state shift. A defect's cell is aligned with the perfect one on the levels of the half of the atoms that lie furthest from the defect. The atoms described are any hydroxyl's O, the nearest metal to any H on metal and, where electrons are trapped, the nearby metal or pair of metals whose spheres gain most s electrons in r²SCAN. Beside an H, those must also match the metals that hold the electrons in our DFT code. If that leaves no O or no metal, the most changed one is added, which is that within 4 Å whose 1s level the defect moves most, up or down. In, Ga and Zn count as bonded to O within 2.65, 2.35 and 2.5 Å, and to H within 2.45, 2.2 and 2.25, and H to O within 1.3.", "film's_making": "The film is modelled by 8 cubic, periodic and stoichiometric cells of 174 atoms, with no surface and no hydrogen of their own. A learned potential cooled each from a melt, at 10 K/ps from 1,900 to 700 K, at no pressure. r²SCAN relaxed the cells to zero pressure, though a cube keeps a shear stress of about 1 GPa, and aged them: it put a vacancy (neutral, and +2) or a proton at each O, or a hydride beside each metal atom, relaxed, undid that and relaxed again, and kept any form that was over 0.04 eV lower with no O–O or metal–metal bond. A wider search can still find lower ones. A sputtered or ALD film isn't made so, and its structure may differ.", "known_errors": "An initial-state shift can have the wrong sign beside a defect: in our first 450 or so defects, r²SCAN's hole added 0.4 to 1.0 eV at a hydroxyl, and took 0.3 to 1.0 eV from a metal with trapped electrons, 0.2 ± 0.1 from a hydride's metal and 0.1 ± 0.2 from an O beside a vacancy. Beside a charged defect that was alone, with no free carriers, the shifts would be roughly 0.2 eV higher for each positive charge and lower for each negative one, which can be 100% of them, and that isn't added. The few drawn atoms leave the zero of the shifts with a hole unsure by about 0.04 eV, or 8% of a shift of 0.5 eV. In five defects' cells, a cutoff of 600 eV or four k-points moved r²SCAN's shifts by at most 0.01 eV, or 2% of their mean size. Between gases, such shifts were within about 5% of those of PySCF with all electrons, though each metal had only two or three gases. No larger cell was tried, and no second code has repeated a film.", "lab_check": "Against hydroxyls' measured O 1s shifts in eight crystalline hydroxides and oxyhydroxides, r²SCAN's were 14% (0.16 eV) off on average, mostly too small, which passes our bar of 25%. LAK's and HSE06's were 12% off. In amorphous InGaZnO₄, ZnGa₂O₄ and ZnAl₂O₄, seven separations of O 1s from a metal's line, less the same in that metal's own oxide, were 92% (0.23 eV) off in r²SCAN, which misses that bar, though the sources themselves scatter by 0.1 to 0.3 eV. The shifts of metal–metal bonds in GaSe and InSe had the right sign and were 33% too small, but are too few for a test. No shift at a vacancy or a hydride was checked.", "series": "XPS shifts: added H atoms in amorphous In–Ga–Zn oxide (In:Ga:Zn = 2:3:1)", "cell": {"name": "cell 1, site 162", "atoms_with_no_defect": "In24 Ga36 Zn12 O102", "side_Å": 13.03, "film's_density_g/cm³": 5.81}, "charge": "+1", "hydrogen_is": "a hydroxyl", "atoms_within_4_Å_of_the_defect_or_described_below,_by_their_numbers_in_this_cell,_xyz_in_Å": "H 174: 0.00 0.00 0.00; O 116: 0.26 -0.38 0.87; O 128: -1.07 0.83 -1.27; Ga 38: -1.13 2.29 -0.06; O 162: 1.68 0.95 -1.68; In 19: -1.27 -1.97 1.21; Ga 43: 0.12 0.64 -2.64; In 21: 2.12 -1.43 1.16; O 147: -1.43 1.81 1.69; O 126: 0.70 2.75 0.43; In 22: 0.21 0.99 2.83; Ga 37: 2.24 2.01 -0.31; O 110: 0.57 -1.14 -2.83; O 153: -2.92 -1.06 0.18; O 131: -1.02 -2.90 -0.98; O 132: 3.30 0.62 0.52; O 107: -1.87 -0.76 2.77; In 13: -3.07 0.00 -1.61; O 101: 0.49 -3.19 1.28; O 165: 2.75 -2.17 -0.61; In 6: -3.13 0.51 1.64; O 75: 2.07 -0.27 2.90; In 15: 2.65 -0.88 -2.25; Ga 45: -0.79 -2.37 -2.73; O 171: -3.46 1.76 -0.27", "atoms": [{"line": "O 1s of atom 116", "is": "a hydroxyl's O", "neighbours_(and_how_many_O_each_metal_has)": "In at 2.15 Å (6 O), In at 2.24 Å (6 O), In at 2.39 Å (5 O); H at 0.981 Å", "from_the_defect_Å": 0.98, "in_the_perfect_film": "In at 2.08 Å (6 O), In at 2.13 Å (5 O), In at 2.14 Å (6 O)", "moved_from_there_Å": 0.21, "initial-state_shift_in_r²SCAN_eV": 0.95, "of_which_the_change_from_the_perfect_film_eV": 1.39, "shift_with_the_hole_eV": {"r²SCAN": 1.42, "LAK": 1.59, "HSE06": 1.44}}, {"line": "In 3d of atom 22", "is": "the most changed metal within 4 Å", "neighbours": "O at 2.04, 2.16, 2.24, 2.28 and 2.39 Å; nearest metal Zn at 3.24 Å", "from_the_defect_Å": 3.01, "in_the_perfect_film": "O at 2.05, 2.13, 2.24, 2.27 and 2.36 Å; nearest metal Zn at 3.25 Å", "moved_from_there_Å": 0.09, "initial-state_shift_in_r²SCAN_eV": 0.76, "of_which_the_change_from_the_perfect_film_eV": 0.35, "shift_with_the_hole_eV": {"r²SCAN": 0.65, "LAK": 0.7, "HSE06": 0.71}}], "other_atoms_within_4_Å": {"columns": "the atom (and its neighbours), its distance from the defect in Å, its initial-state shift in r²SCAN, and the change in that from the perfect film, in eV", "rows": ["O 128 (InGa2) 1.86 0.37 0.09", "Ga 38 (4 O) 2.55 0.39 0.10", "O 162 (InGa2) 2.55 -0.23 -0.28", "In 19 (6 O) 2.64 -0.02 0.32", "Ga 43 (4 O) 2.72 -0.01 0.01", "In 21 (6 O) 2.81 0.30 0.34", "O 147 (In2Ga) 2.86 0.00 0.23", "O 126 (Ga3) 2.87 0.74 -0.11", "Ga 37 (4 O) 3.03 0.21 -0.05", "O 110 (InGa2) 3.11 -0.04 -0.11", "O 153 (In3Zn) 3.11 -0.17 0.14", "O 131 (InGa2Zn) 3.23 0.22 0.16", "O 132 (InGa2Zn) 3.40 0.47 0.06", "O 107 (In2Ga) 3.43 -0.27 0.38", "In 13 (6 O) 3.46 -0.15 0.19", "O 101 (In2GaZn) 3.47 0.34 0.30", "O 165 (In2Ga) 3.56 0.37 0.13", "In 6 (5 O) 3.57 0.39 0.28", "O 75 (In3Zn) 3.57 0.09 0.38", "In 15 (6 O) 3.58 0.20 -0.07", "Ga 45 (4 O) 3.71 -0.11 0.01", "O 171 (In3Zn) 3.89 -0.19 0.19"]}, "initial-state_shifts_in_r²SCAN_of_the_cell's_101_O_other_than_a_hydroxyl's": {"mean_change_from_the_perfect_film_of_the_13_within_4_Å_eV": 0.12, "greatest_eV": {"here": 1.16, "at_the_same_sites_in_the_perfect_film": 1.22}, "number_over_+0.8_eV": {"here": 3, "at_the_same_sites_in_the_perfect_film": 3}}, "rough_addition_to_the_shifts_beside_the_defect_if_it_were_alone,_with_no_background_or_free_carriers,_as_a_point_charge_in_the_film's_calculated_static_permittivity_eV": 0.2, "mean_seconds_for_one_hole_on_16_vCPUs,_with_the_last_two_starting_from_r²SCAN's_orbitals": {"the start in PBEsol": 288, "r²SCAN": 512, "LAK": 698, "HSE06": 3226}, "run_times": ["r²SCAN ground state, with core levels and field gradients, in VASP, 2 runs (174 to 175 atoms): 530 to 799 s each on 16 vCPUs (AMD EPYC, Intel Xeon).", "single points with a core hole in r²SCAN, then LAK, then HSE06, in VASP, 2 runs (175 atoms): 4,250 to 5,201 s each on 16 vCPUs (Intel Xeon).", "LAK ground state, with core levels and field gradients, in VASP (175 atoms): 879 s on 16 vCPUs (Intel Xeon).", "HSE06 ground state, with core levels and field gradients, in VASP (175 atoms): 4,066 s on 16 vCPUs (AMD EPYC)."]}